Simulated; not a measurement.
{"fragment": "SiH3SiH2SiH2", "formula": "Si3H7", "covered_by": "I*, 10 in the cell, or 6.5 a nm²", "face": "TaSi₂(10-12)", "about": "Part of a network of reactions for the thermal atomic layer deposition of TaSi2 on itself. The slab was cut from the crystal at rev-vdW-DF2's lattice (a = 4.800, c = 6.586 Å), and is 7.6 Å thick, with its lowest 52% of atoms held and Si outermost. In rev-vdW-DF2 it had the lowest surface energy of 24 endings of 6 low-index faces that aren't polar, each in its smallest cell, at chemical potentials midway between those of the film's equilibria with its two neighbouring solids. In rev-vdW-DF2's tests of this slab with Cl, CO and an adatom, a finer k-mesh than the energies' moved an energy of adsorption by up to 0.009 eV (0.6%), a wider cell (where the site was the same) by 0.01 eV (0.7%), and more held layers by 0.06 eV (3.8%), where the percentages are of those energies' mean size.", "method": "Plane-wave PAW DFT in our DFT code. rev-vdW-DF2 made the structures and vibrations, from starts that learned potentials proposed, and r²SCAN+rVV10, optB88-vdW and RPBE are single points on those structures. optB88-vdW is close kin to rev-vdW-DF2, so their agreement shows little. RPBE has no dispersion, so it binds large fragments too weakly, to the slab and to each other. A star marks what is adsorbed. Energies are electronic, with no zero-point energy unless they say so. PET-MAD ran with D3 dispersion. The slab is Ta27Si60, with its lowest 45 atoms held, in a cell of 1.53 nm² by 27.5 Å, with a dipole correction. Its k-mesh is 2×2 shifted for structures and 3×3 shifted for energies, which are extrapolated from a Gaussian smearing of 0.2 eV. Each energy had a search for lower electronic states. rev-vdW-DF2's also tested for a magnet, and the other methods have spin only where it found one. In a bond or a structure the slab's atoms are marked (s) and the layer's (l), and z is from the slab's highest atom under the layer alone. Atoms count as bonded within 1.22 times the sum of their covalent radii plus 0.1 Å, and hollows of different stacking aren't told apart. Wavenumbers are with the slab held still, so by the reduced mass the stretch of a bond to one of its atoms is too low, by up to about half where that atom is much the lighter. The layer is held still too, so the stretch of a heavy atom's bond to one of its light atoms can be several times too low. The layer's copies are spectators, and whatever the equation names is added to them. Every structure has that same count, which stay whole on the slab but are arranged anew, and its energy is taken against the layer alone, as its own search arranged it, which needn't be the lowest way. What is added can squeeze the spectators into the rest of a small cell, which can cost more than on a wide face at this coverage. Only a metal atom that is added, bare or in a complex, may bond to spectators, and not if one of its ligands is their like. Any other bond to one counts as another species, and so as another step. Whether such a layer would form, or last at a process's temperature, isn't tested here.", "the_layer_alone_in_rev-vdW-DF2": {"copies_by_their_bonds": {"I to 1 Si and 1 Ta": 5, "I to 1 Si": 4, "I to 1 Ta": 1}, "it_rebuilds_the_face": "It moves atoms of the slab by up to about 0.8 Å."}, "known_errors": ["Against 9 binding energies of H, O and small molecules on Ru, Rh and Ir, derived from measurements, the mean absolute error was 0.33 eV (29% of the mean size) in rev-vdW-DF2, 0.49 (43%) in r²SCAN+rVV10, 0.33 (29%) in optB88-vdW and 0.29 (25%) in RPBE. In rev-vdW-DF2, all of them were too strong. RPBE's error is mostly that of NH₃ and two alkanes, which it binds too weakly or not at all. In rev-vdW-DF2, 7 differences between them of over 0.2 eV (0.61 on average) were 25% off, and 100% had the right sign. So rev-vdW-DF2 missed our pass mark (0.2 eV and 25%, with differences under 50% off and 85% right in sign). Trends between faces are barely tested. No measured case had a halogen, a precursor or a large ligand, or was on Mo or a compound.", "That check is of clean faces. Among spectators only two values were checked, water's binding among O on Ru and CO's barrier to burning among O on Rh (with 0.44 of a layer, against the measured 0.5), and the mean absolute error was 0.18 eV (20% of the mean size) in rev-vdW-DF2, 0.33 (37%) in r²SCAN+rVV10, 0.18 (21%) in optB88-vdW and 0.27 (30%) in RPBE. These are too few for a pass.", "A lower arrangement may exist. A fragment that is no step's reactant has seldom had such a start.", "Of 161 random states and tops on covered faces, a search twice as long from another seed found one lower by over 0.1 eV for 29 (18%), by 1.12 eV at most, and only a higher one for 25. It found one for 1 of the 2 that had none.", "In 14 random cases with no spin in the narrower cells, VASP's r²SCAN+rVV10 gave the saddles' heights over their two ends within 0.008 eV of this program's on average (1.0% of their mean size), and 0.04 eV at worst."], "search": "The learned potential PET-MAD relaxed 118 starts, and then 96 changes to the lowest. Some were set aside, as two spectators came within bonding distance (25 starts); a spectator rose out of contact with the slab (23 starts); it bonded to a spectator (17 starts); it broke up (2 starts); one of the slab's atoms left its site (2 starts). Another learned potential relaxed the lowest again. DFT relaxed 5 of the proposed structures.", "reaction": "3 SiH4(g) → SiH3SiH2SiH2* + 2.5 H2(g)", "its_energy_eV": {"covered": {"rev-vdW-DF2": 0.62, "r²SCAN+rVV10": 0.77, "optB88-vdW": 0.71, "RPBE": 2.22, "range": "1.60 eV, 148% of their mean size (0.15 eV without RPBE)", "signs": "agree"}, "clean": {"rev-vdW-DF2": -1.63, "r²SCAN+rVV10": -1.74, "optB88-vdW": -1.34, "RPBE": -0.37}}, "rise_from_the_clean_face_eV": {"rev-vdW-DF2": 2.26, "r²SCAN+rVV10": 2.51, "optB88-vdW": 2.05, "RPBE": 2.59, "range": "0.54 eV, 23% of their mean size (0.46 eV without RPBE)", "signs": "agree"}, "in_rev-vdW-DF2": {"bonded": "Si to 1 Si and 2 Ta; H to 1 Ta (×2)", "bonded_on_the_clean_face": "Si to 1 Si and 1 Ta; H to 1 Ta (×3); Si to 1 Si and 2 Ta", "bonds_to_the_slab_Å": {"Si1–Si(s)": [2.23], "Si1–Ta(s)": [2.89, 2.94], "H2–Ta(s)": [2.02], "H3–Ta(s)": [1.91]}, "own_bonds_Å": {"Si1–H2": 1.6, "Si1–H3": 1.6, "Si1–Si4": 2.38, "Si4–H5": 1.49, "Si4–H6": 1.5, "Si4–Si7": 2.35, "Si7–H8": 1.5, "Si7–H9": 1.49, "Si7–H10": 1.5}, "bader_charge_e": -0.05, "bader_charges_e": {"Si1": 0.89, "Si4": 1.44, "Si7": 2.07}, "work_function_eV": {"the_layer_alone": 4.92, "with_it": 4.97}, "wavenumbers_cm-1": "63 95 106 126 135 192 245 283 399 418 423 463 502 510 596 626 680 839 894 895 917 1089 1344 1504 1538 2128 2137 2142 2151 2193", "to_the_nearest_spectators_Å": ["H9–I(l) 3.18", "Si1–I(l) 3.49", "Si4–I(l) 3.51"], "structure_Å": "Si1 0.00 0.00 0.87; H2 -0.62 1.34 0.26; H3 1.52 0.21 0.43; Si4 -0.04 -0.05 3.25; H5 -1.10 -1.04 3.61; H6 1.28 -0.66 3.61; Si7 -0.34 2.01 4.34; H8 0.90 2.35 5.10; H9 -0.67 3.11 3.40; H10 -1.45 1.83 5.33; Ta(s) -1.33 0.91 -1.59; Ta(s) 1.75 -0.29 -1.41; Si(s) -0.65 -1.49 -0.67; I(l) 1.01 5.63 2.45; I(l) 2.50 2.11 2.07; I(l) -3.22 1.14 2.36"}, "doubts": ["Some of these results are doubtful; see the notes after them."], "notes_on_the_results": {"doubts": ["In rev-vdW-DF2 1 of 5 starts of SiH3SiH2SiH2* didn't stay as they were. The lowest of those became SiH3SiH2SiH* + H*, 0.41 eV below the given state, which may be short-lived.", "In rev-vdW-DF2 1 of 4 starts of SiH3SiH2SiH2* on the clean face didn't stay as they were. The lowest of those became SiH3SiHSiH* + 2 H*, 0.05 eV above the given state, which may be short-lived."]}, "run_times": ["a search for a fragment's layers with the learned potential PET-MAD (103 atoms): 1,424 s on 16 vCPUs (AMD EPYC).", "anneals by molecular dynamics, and relaxations with a learned potential, and not DFT (97 atoms): 120 s on one shared H100.", "relaxations with a learned potential, and not DFT, 2 runs (97 to 107 atoms): 1 to 2 s each on one shared H100.", "rev-vdW-DF2 relaxation of a slab in our DFT code, 10 runs (97 to 107 atoms): 125 to 890 s each on 16 vCPUs (AMD EPYC, Intel Xeon).", "rev-vdW-DF2 single point on a slab in our DFT code, with a search for lower electronic states, 5 runs (97 to 107 atoms): 62 to 1,039 s each on 16 vCPUs (AMD EPYC, Intel Xeon).", "a search for a fragment's poses with the learned potential PET-MAD (97 atoms): 766 s on 16 vCPUs (AMD EPYC).", "a search for a fragment's poses among spectators with the learned potential PET-MAD (107 atoms): 840 s on 16 vCPUs (AMD EPYC).", "r²SCAN+rVV10 single point on a slab in our DFT code, with a search for lower electronic states, 2 runs (97 to 107 atoms): 335 to 962 s each on 16 vCPUs (AMD EPYC, Intel Xeon).", "optB88-vdW single point on a slab in our DFT code, with a search for lower electronic states, 2 runs (97 to 107 atoms): 115 to 232 s each on 16 vCPUs (AMD EPYC, Intel Xeon).", "RPBE single point on a slab in our DFT code, with a search for lower electronic states, 2 runs (97 to 107 atoms): 64 to 93 s each on 16 vCPUs (AMD EPYC).", "rev-vdW-DF2 force constants of an adsorbate by finite differences in our DFT code, 2 runs (107 atoms): 600 to 1,706 s each on 16 vCPUs (AMD EPYC, Intel Xeon)."]}